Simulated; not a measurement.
{"formula": "BaPd2Ge2", "space_group": "P4/nmm", "property": "electric field gradients and quadrupole couplings", "method": {"name": "r²SCAN", "program": "our DFT code", "known_error": "In our tests on 74 crystals, 83 quadrupole couplings of various elements lay typically 10% from the measured ones, and within 25% four times in five, though small ones can be far off."}, "notes": ["The gradients are for atoms at rest. Vzz is the tensor's principal value of largest size. A coupling is the size of eQVzz/h, for the isotope's tabulated quadrupole moment Q (Stone, IAEA, INDC(NDS)-0833, 2021). A site's number counts its element's sites in the structure's order."], "caution": "Some of these results are doubtful; see the notes after them.", "values": {"sites": {"Ba": {"Vzz_1e21_V_per_m2": -0.12, "asymmetry": 0.0, "Vzz_axis": "along c", "isotope": "137Ba", "quadrupole_coupling_size_MHz": 0.68, "highest_NQR_line_MHz": 0.34}, "Pd1": {"Vzz_1e21_V_per_m2": 5.75, "asymmetry": 0.0, "isotope": "105Pd", "quadrupole_coupling_size_MHz": 91.7, "highest_NQR_line_MHz": 27.5}, "Pd2": {"Vzz_1e21_V_per_m2": -1.45, "asymmetry": 0.0, "isotope": "105Pd", "quadrupole_coupling_size_MHz": 23.1, "highest_NQR_line_MHz": 6.94}, "Ge1": {"Vzz_1e21_V_per_m2": -11.0, "asymmetry": 0.0, "isotope": "73Ge", "quadrupole_coupling_size_MHz": 51.9, "highest_NQR_line_MHz": 8.66}, "Ge2": {"Vzz_1e21_V_per_m2": 0.16, "asymmetry": 0.0, "isotope": "73Ge", "quadrupole_coupling_size_MHz": 0.744, "highest_NQR_line_MHz": 0.124}}}, "structure": {"origin_choice": 2, "cell": {"a": 4.496, "c": 10.466}, "sites": [["Ba", "2c", 0.25, 0.25, 0.2543], ["Pd", "2a", 0.75, 0.25, 0], ["Pd", "2c", 0.25, 0.25, 0.6226], ["Ge", "2b", 0.75, 0.25, 0.5], ["Ge", "2c", 0.25, 0.25, 0.8843]], "relaxed_in": "r²SCAN", "starting_structure": "a calculated one from the Alexandria database"}, "ground_state": {"method": "r²SCAN", "program": "our DFT code", "energy_above_hull_meV_per_atom": 46, "magnetic_order": "none"}, "notes_on_the_results": {"notes": ["At Ba, a coarser mesh of k-points changes the gradient by 7%.", "The gradient at Pd1 and Pd2 is what is left of large parts that cancel. In our repeats of gradients over 0.3 × 10²¹ V/m² that passed our other checks, our DFT code's and VASP's sizes differed by over a quarter at 3 of 36 sites of Pd and 12 of 55 of Pt.", "At Pd1, Pd2, Ge1 and Ge2, a coarser mesh of k-points may change the gradient by up to a quarter, or by 0.04 × 10²¹ V/m² where it is small.", "The remaining notes are on the crystal's structure and ground state.", "The crystal lies 46 meV per atom above another structure of this formula, one from Alexandria in space group Cmcm."]}, "run_times": {"this_property": ["Our DFT code, r²SCAN single point with electric field gradients (10 atoms, 1,960 k-points): 34 s on 16 vCPUs (Intel Xeon).", "Our DFT code, r²SCAN single point with electric field gradients (10 atoms, 864 k-points): 46 s on 4 vCPUs (Intel Xeon).", "Together these used 12 vCPU-minutes."]}}